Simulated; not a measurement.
{"formula": "MgCdTe2", "space_group": "I-42d", "property": "quasiparticle band gap", "method": {"name": "G₀W₀ from r²SCAN, without phonons or spin–orbit coupling, but for the values that name the coupling", "program": "dft", "known_error": "In our tests on 16 semiconductors with heavy atoms, none an oxide, G₀W₀ from r²SCAN missed the measured band gap by 0.2 eV on average without spin–orbit coupling, and by 0.13 with it."}, "notes": ["For the gap with spin–orbit coupling, each band edge is moved as the coupling moves it in r²SCAN.", "The DFT code gives the quasiparticle levels, and our own scripts extrapolate them in plane waves and k-points and interpolate them onto a denser mesh of k-points."], "structure": {"cell": {"a": 6.471, "c": 12.977}, "sites": [["Mg", "4a", 0, 0, 0], ["Cd", "4b", 0, 0, 0.5], ["Te", "8d", 0.2441, 0.25, 0.125]], "relaxed_in": "r²SCAN+rVV10", "starting_structure": "a calculated one from the Materials Project"}, "values": {"band_gap_eV": 2.94, "gap_type": "direct", "valence_top_at": "Γ", "conduction_bottom_at": "Γ", "least_direct_gap_eV": 2.94, "numerical_error_eV": 0.06, "quasiparticle_weight_at_valence_top": 0.78, "quasiparticle_weight_at_conduction_bottom": 0.8, "gap_between_the_same_states_in_r²SCAN_eV": 2.17, "gap_between_the_same_states_with_bare_exchange_eV": 7.7, "band_gap_with_spin_orbit_eV": 2.69, "least_direct_gap_with_spin_orbit_eV": 2.69}, "ground_state": {"method": "r²SCAN+rVV10", "program": "dft", "energy_above_hull_meV_per_atom": 3, "band_gap_eV": 2.12, "band_gap_with_spin_orbit_eV": 1.86, "magnetic_order": "none"}, "notes_on_the_results": {"notes": ["G₀W₀ starts from r²SCAN without rVV10, whose gap on this structure is 2.17 eV.", "On 27 k-points, with the screening and the empty bands cut off at 100 eV, G₀W₀'s gap is an unconverged 2.82 eV. Extrapolating the mesh, from 16 and 27 points, changes that by +0.04 eV. Extrapolating the basis, by runs with harder PAW files and cutoffs of up to 260 eV on a coarser mesh, and by a remainder that is fitted to higher cutoffs in small cells, changes it by +0.08 eV. The numerical error is about ±0.06 eV, mostly from the basis."]}, "run_times": {"this_property": ["G₀W₀@r²SCAN quasiparticle energies with their ground state, 4 runs (8 atoms): from 19 s (4 k-points, 679 bands, 100 eV screening cutoff) to 74 s (4 k-points, 1,370 bands, 165 eV screening cutoff) on 4 vCPUs (AMD EPYC), summing to 3.0 min.", "G₀W₀@r²SCAN quasiparticle energies with their ground state, 2 runs (8 atoms): 21 s (3×3×3 k-mesh, 679 bands, 100 eV screening cutoff) and 60 s (4 k-points, 2,649 bands, 260 eV screening cutoff) on 16 vCPUs (AMD EPYC).", "r²SCAN+rVV10 single point with band energies (8 atoms, 32 k-points, bands at 6 k-points): 13 s on 4 vCPUs (AMD EPYC).", "r²SCAN single point, 2 runs (8 atoms): 8 s (32 k-points) and 11 s (147 k-points) on 4 vCPUs (AMD EPYC).", "r²SCAN single point with band energies, 2 runs (8 atoms, 32 k-points): 6 s (bands at 3 k-points) and 11 s (bands at 39 k-points) on 4 vCPUs (AMD EPYC).", "r²SCAN+SOC single point with band energies (8 atoms, 32 k-points, with a search for the band edges over many further k-points): 14 s on 16 vCPUs (AMD EPYC).", "Together these used 41 vCPU-minutes."]}}